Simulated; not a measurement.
{"material": "BaMg2", "space_group": "P6_3/mmc (194)", "method": "Plane-wave PAW DFT in our DFT code, on a perfect, fully ordered crystal, which may really be disordered, or stable only at another pressure or temperature. The main method, r²SCAN, relaxed it at 0 K within its space group, and searched its primitive cell for a lower electronic or magnetic state. Its Fermi surface is in r²SCAN, PBEsol, LAK (the meta-GGA of Lebeda, Aschebrock and Kümmel), HSE06 and r²SCAN with spin–orbit coupling, all from that structure and any moments, with no further search. Spin–orbit coupling is left out unless it's named. The interpolated bands were cut into sheets at a row of energies, for a thermal mean at 295 K, and Chambers's formula was summed over the electrons' semiclassical orbits on them, without magnetic breakdown. Except in any section on phonons, the scattering isn't calculated. Every state is assumed to have either the same mean free path λ or the same relaxation time, whose size then cancels from the weak-field Hall coefficient. In r²SCAN, PBEsol, LAK, HSE06 and r²SCAN with spin–orbit coupling the sheets are the program's coarser ones, since the run with the usual ones failed. The Hall tensors for assumed scattering in r²SCAN, PBEsol, LAK, HSE06 and r²SCAN with spin–orbit coupling, at 295 K, and any bands' parts of them, come instead from further runs, in which our own code summed the weak-field limit of Chambers's formula over the sheets' triangles, with no orbits. Those sheets were cut at the usual accuracy, though in PBEsol, LAK and HSE06 without the program's optional refinement.", "definitions": "The Hall tensor R is that of E = (R B) × J, and is negative for electrons. Its mean is a third of its trace. The Hall density is 1/|eR|, from that mean, and counts the carriers only for a single round pocket. ρλ is the resistivity times an equal path, and its mean is that of the mean conductivity. The Hall mobility is the size of the mean R over the mean resistivity, so in an anisotropic metal it mixes directions. It's left out where the anisotropy is extreme, or puts it above the mobility for every choice of axes. The ballistic conductance is per area of the named plane. x lies along a, y in the plane of a and b, and z at right angles to both.", "tests": "Our tests, as shares of a Hall tensor's largest component (or of 0.5e-10 m³/C, if that is more), for assumed scattering: in the main method, finer meshes and sheets moved about 4,000 metals' tensors at 0 K by a median 0.3%, about one in 100 by over 10%, and the worst by 56%. Our own sum over the triangles stands in for the orbits where the usual sheets failed, where ρλ differs over tenfold between directions, or where the tensors at 0 and 295 K lie very far apart. In PBEsol, VASP with BoltzTraP2 repeated 131 cells of up to 8 atoms within a median 2.5% for equal paths and 5% for equal times, though a tenth were over about 20% off, and the worst 73%. The finer settings moved the mean transverse magnetoresistance at 100 T nm by a median 0.3% of itself and up to 20%, where it's over 0.001%. HSE06's k-mesh is twice as coarse as the others', and neither it nor the phonons' meshes were tested.", "lab_check": "Our Hall coefficients missed their lab check, which was fixed beforehand for equal paths. In 15 nonmagnetic compounds at room temperature, two of them silicides and none an aluminide, the main method's differed from the measured ones by a median 59%, with one sign wrong, and 5 of 14 elements' signs were wrong too. For equal times the compounds' differed by 57%, with no sign wrong. With the phonons' own scattering they differed by 39%, with no sign wrong, in the 14 that gave a value. Most of the measurements are of films or were read off figures, and three doubtful ones were left out. Other studies of three of our worst misses, which we looked for only afterwards, differ from those used by up to tenfold and lie nearer to ours, so these figures may overstate our errors up to twofold.", "series": ["Crystals in P6_3/mmc with 2+6 Mg and 4 X in the primitive cell: Hall coefficients"], "doubts": ["Some of these results are doubtful; see the notes after them."], "with_the_phonons'_scattering": "Its phonons weren't calculated, so its stability is unchecked too.", "Hall_coefficient_at_295_K_for_assumed_scattering_1e-10_m3_C": {"r²SCAN": {"equal_mean_free_paths": {"field along a": 6.28, "field along c": 7.64, "mean": 6.73}, "equal_relaxation_times": {"field along a": 5.57, "field along c": 4.42, "mean": 5.18}}, "PBEsol": {"equal_mean_free_paths": {"field along a": 6.0, "field along c": 7.09, "mean": 6.37}, "equal_relaxation_times": {"field along a": 5.94, "field along c": 4.01, "mean": 5.3}}, "LAK": {"equal_mean_free_paths": {"field along a": 6.02, "field along c": 8.01, "mean": 6.68}, "equal_relaxation_times": {"field along a": 5.21, "field along c": 5.21, "mean": 5.21}}, "HSE06": {"equal_mean_free_paths": {"field along a": 6.37, "field along c": 8.25, "mean": 7.0}, "equal_relaxation_times": {"field along a": 6.05, "field along c": 4.84, "mean": 5.65}}, "r²SCAN with spin–orbit coupling": {"equal_mean_free_paths": {"field along a": 6.25, "field along c": 7.61, "mean": 6.7}, "equal_relaxation_times": {"field along a": 5.57, "field along c": 4.63, "mean": 5.25}}}, "its_mean_for_equal_paths": {"sign": "All 5 methods with a value have it positive, though they share that assumption.", "range_across_methods_1e-10_m3_C": 0.63, "as_percent_of_their_mean_size": 9.4}, "from_that_mean": {"r²SCAN": {"sign": "as of holes", "Hall_density_1e22_per_cm3": 0.927, "Hall_density_per_atom": 0.315, "Hall_mobility_for_each_nm_of_path_cm2_V_s": 2.88}, "PBEsol": {"sign": "as of holes", "Hall_density_1e22_per_cm3": 0.98, "Hall_density_per_atom": 0.333, "Hall_mobility_for_each_nm_of_path_cm2_V_s": 2.76}, "LAK": {"sign": "as of holes", "Hall_density_1e22_per_cm3": 0.934, "Hall_density_per_atom": 0.317, "Hall_mobility_for_each_nm_of_path_cm2_V_s": 2.84}, "HSE06": {"sign": "as of holes", "Hall_density_1e22_per_cm3": 0.892, "Hall_density_per_atom": 0.303, "Hall_mobility_for_each_nm_of_path_cm2_V_s": 2.98}, "r²SCAN with spin–orbit coupling": {"sign": "as of holes", "Hall_density_1e22_per_cm3": 0.931, "Hall_density_per_atom": 0.316, "Hall_mobility_for_each_nm_of_path_cm2_V_s": 2.84}}, "by_band_in_r²SCAN_for_equal_paths": {"about": "The bands near the Fermi level, upwards in energy, but for those with next to no part. Two that a screw axis sticks together on a face of the zone count as one.", "bands": [{"percent_of_the_conductivity": 0.1, "part_of_the_mean_Hall_coefficient_1e-10_m3_C": 0.054}, {"percent_of_the_conductivity": 64.8, "part_of_the_mean_Hall_coefficient_1e-10_m3_C": 11.0}, {"percent_of_the_conductivity": 35.0, "part_of_the_mean_Hall_coefficient_1e-10_m3_C": -4.19}, {"percent_of_the_conductivity": 0.1, "part_of_the_mean_Hall_coefficient_1e-10_m3_C": -0.142}]}, "magnetoresistance": {"about": "The rise of the resistivity in a field, in % and to no finer than 0.001, for equal paths. It depends only on the field times the path. A mean is over fields and currents along x, y and z. These values have no lab check.", "transverse_mean": {"r²SCAN": {"100 T nm": 3.0, "1000 T nm": 76.0}, "PBEsol": {"100 T nm": 3.6, "1000 T nm": 83.0}, "LAK": {"100 T nm": 2.8, "1000 T nm": 74.0}, "HSE06": {"100 T nm": 2.9, "1000 T nm": 79.0}, "r²SCAN with spin–orbit coupling": {"100 T nm": 4.7, "1000 T nm": 110.0}}, "longitudinal_mean": {"r²SCAN": {"100 T nm": 1.2, "1000 T nm": 17.0}, "PBEsol": {"100 T nm": 1.5, "1000 T nm": 20.0}, "LAK": {"100 T nm": 1.1, "1000 T nm": 16.0}, "HSE06": {"100 T nm": 1.2, "1000 T nm": 17.0}, "r²SCAN with spin–orbit coupling": {"100 T nm": 1.2, "1000 T nm": 15.0}}, "in_r²SCAN_at_100_T_nm": {"field along x": {"current along x": 0.83, "current along y": 1.4, "current along z": 4.7}, "field along y": {"current along x": 1.4, "current along y": 0.76, "current along z": 4.8}, "field along z": {"current along x": 2.8, "current along y": 2.8, "current along z": 2.1}}}, "Fermi_surface": {"r²SCAN": {"rho_lambda_1e-16_ohm_m2": {"along a": 18.2, "along c": 54.4, "mean": 23.3}, "mean_speed_1e5_m_s": 4.2, "ballistic_conductance_1e15_S_m2": {"(0001)": 0.18, "(10-10)": 0.367, "(11-20)": 0.376, "(10-11)": 0.34}}, "PBEsol": {"rho_lambda_1e-16_ohm_m2": {"along a": 18.2, "along c": 48.5, "mean": 23.0}, "mean_speed_1e5_m_s": 3.82, "ballistic_conductance_1e15_S_m2": {"(0001)": 0.199, "(10-10)": 0.369, "(11-20)": 0.377, "(10-11)": 0.343}}, "LAK": {"rho_lambda_1e-16_ohm_m2": {"along a": 18.3, "along c": 54.7, "mean": 23.6}, "mean_speed_1e5_m_s": 4.27, "ballistic_conductance_1e15_S_m2": {"(0001)": 0.177, "(10-10)": 0.364, "(11-20)": 0.373, "(10-11)": 0.337}}, "HSE06": {"rho_lambda_1e-16_ohm_m2": {"along a": 18.3, "along c": 54.2, "mean": 23.5}, "mean_speed_1e5_m_s": 4.74, "ballistic_conductance_1e15_S_m2": {"(0001)": 0.177, "(10-10)": 0.364, "(11-20)": 0.374, "(10-11)": 0.337}}, "r²SCAN with spin–orbit coupling": {"rho_lambda_1e-16_ohm_m2": {"along a": 18.2, "along c": 57.8, "mean": 23.6}, "mean_speed_1e5_m_s": 4.14, "ballistic_conductance_1e15_S_m2": {"(0001)": 0.172, "(10-10)": 0.366, "(11-20)": 0.375, "(10-11)": 0.337}}}, "at_0_K": {"Hall_coefficient_1e-10_m3_C": {"r²SCAN": {"equal_mean_free_paths": {"field along a": 7.97, "field along c": 8.47, "mean": 8.14}, "equal_relaxation_times": {"field along a": 6.05, "field along c": 4.23, "mean": 5.45}}}, "largest_change_of_a_component_with_finer_meshes_and_sheets_in_r²SCAN": {"equal_mean_free_paths": {"1e-10_m3_C": 0.034, "percent_of_the_largest_component": 0.4}, "equal_relaxation_times": {"1e-10_m3_C": 0.018, "percent_of_the_largest_component": 0.3}}}, "copper_calculated_likewise": {"Hall_coefficient_at_295_K_1e-10_m3_C": {"with_the_phonons'_scattering": {"r²SCAN": -0.399, "PBEsol": -0.389, "RPBE": -0.477}, "equal_mean_free_paths": {"r²SCAN": -0.357, "PBEsol": -0.358, "LAK": -0.35, "HSE06": -0.375}, "equal_relaxation_times": {"r²SCAN": -0.452, "PBEsol": -0.453, "LAK": -0.444, "HSE06": -0.472}}, "transverse_magnetoresistance_at_100_T_nm_percent": {"r²SCAN": 0.027, "PBEsol": 0.027, "LAK": 0.027, "HSE06": 0.028}}, "structure_in_r²SCAN": {"conventional_cell": {"lengths_A": [6.675, 6.675, 10.5582], "angles_deg": [90.0, 90.0, 120.0]}, "primitive_vectors_A": [[6.675, 0.0, 0.0], [-3.3375, 5.7807, 0.0], [0.0, 0.0, 10.5582]], "fractional_sites": [["Ba", 0.3333, 0.6667, 0.0558], ["Ba", 0.6667, 0.3333, 0.5558], ["Ba", 0.6667, 0.3333, 0.9442], ["Ba", 0.3333, 0.6667, 0.4442], ["Mg", 0.0, 0.0, 0.0], ["Mg", 0.0, 0.0, 0.5], ["Mg", 0.84, 0.68, 0.25], ["Mg", 0.32, 0.16, 0.25], ["Mg", 0.84, 0.16, 0.25], ["Mg", 0.16, 0.32, 0.75], ["Mg", 0.68, 0.84, 0.75], ["Mg", 0.16, 0.84, 0.75]]}, "notes_on_the_results": {"doubts": ["In HSE06 the program warned of a possible lower state, with a gap or unpaired spins, though true metals can get that warning too. None was searched for.", "In r²SCAN its ρλ differs 3-fold between directions, so a polycrystal's Hall coefficient can lie far from this mean."]}, "run_times": ["r²SCAN relaxation of the crystal, with a search for lower electronic states, in our DFT code (12 atoms): 112 s on 32 vCPUs (AMD EPYC).", "r²SCAN Fermi sheets at 295 K, with their orbits in a magnetic field, in our DFT code, in which at least one calculation stopped for want of memory: 118 s on 16 vCPUs (Intel Xeon).", "r²SCAN Fermi sheets at 295 K, with their orbits in a magnetic field, in our DFT code (12 atoms): 49 s on 16 vCPUs (AMD EPYC).", "r²SCAN Fermi sheets at 0 K, with their orbits in a magnetic field, in our DFT code, 2 runs (12 atoms): 19 to 53 s each on 16 vCPUs (AMD EPYC, Intel Xeon).", "PBEsol Fermi sheets at 295 K, with their orbits in a magnetic field, in our DFT code, in which at least one calculation stopped for want of memory: 83 s on 16 vCPUs (Intel Xeon).", "PBEsol Fermi sheets at 295 K, with their orbits in a magnetic field, in our DFT code (12 atoms): 101 s on 16 vCPUs (Intel Xeon).", "LAK Fermi sheets at 295 K, with their orbits in a magnetic field, in our DFT code, in which at least one calculation stopped for want of memory: 46 s on 16 vCPUs (Intel Xeon).", "LAK Fermi sheets at 295 K, with their orbits in a magnetic field, in our DFT code (12 atoms): 64 s on 16 vCPUs (AMD EPYC 9755).", "HSE06 Fermi sheets at 295 K, with their orbits in a magnetic field, in our DFT code, in which at least one calculation stopped for want of memory: 197 s on 16 vCPUs (Intel Xeon).", "HSE06 Fermi sheets at 295 K, with their orbits in a magnetic field, in our DFT code (12 atoms): 50 s on 16 vCPUs (Intel Xeon).", "r²SCAN with spin–orbit coupling Fermi sheets at 295 K, with their orbits in a magnetic field, in our DFT code, in which at least one calculation stopped for want of memory: 161 s on 16 vCPUs (AMD EPYC).", "r²SCAN with spin–orbit coupling Fermi sheets at 295 K, with their orbits in a magnetic field, in our DFT code (12 atoms): 199 s on 16 vCPUs (Intel Xeon).", "r²SCAN Fermi sheets at 295 K, for the sum over their triangles, in our DFT code (12 atoms): 189 s on 16 vCPUs (Intel Xeon).", "PBEsol Fermi sheets at 295 K, for the sum over their triangles, in our DFT code (12 atoms): 81 s on 16 vCPUs (AMD EPYC).", "LAK Fermi sheets at 295 K, for the sum over their triangles, in our DFT code (12 atoms): 78 s on 16 vCPUs (Intel Xeon).", "HSE06 Fermi sheets at 295 K, for the sum over their triangles, in our DFT code (12 atoms): 136 s on 16 vCPUs (Intel Xeon).", "r²SCAN with spin–orbit coupling Fermi sheets at 295 K, for the sum over their triangles, in our DFT code (12 atoms): 669 s on 16 vCPUs (AMD EPYC)."]}